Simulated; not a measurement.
{"formula": "MnFeBr4", "space_group": "C2/m", "property": "orbital make-up of the electronic states", "method": {"name": "r²SCAN+U+rVV10 (U = 1.7 eV on Mn and 2.5 eV on Fe), with Löwdin's projections of the states", "program": "our DFT code", "known_error": "In our tests on eleven compounds of Cr to Ni, VASP's U, which acts on other orbitals than our DFT code's, gave the d states 1 to 9 points more of the valence edge, in one made the lowest empty state another band's, and moved the d states' centre up by up to 0.4 eV and the anion's p down by up to 0.6 in the five where those were compared, while another choice of orbitals often changes a share by 10 to 60% of itself."}, "notes": ["Our DFT code projects the states on free atoms' orbitals, made orthogonal by Löwdin's method, and our own script averages over energy, so counts and shares are approximate.", "A shell's centre is the mean energy of the middle 80% of its filled states, over all its element's atoms, and its marks are the means around their 10% and 90% points. Its count includes its share of the bonds, so a formally empty shell has one too.", "Energies are from the valence-band top, and states are counted down to −12 eV, or −17 for Br 4p. A shell may have gaps between its marks, so its centre is a mean and needn't be a level. Weight in a distant band can pull a mark far out, and the centre too.", "The U lowers the filled states of the shell that it acts on and raises the empty ones, so these figures depend on its size.", "The shares of the highest filled and the lowest empty state are means over any states that are degenerate with them. Those within 0.3 eV can differ, since a flatter band nearby can outweigh that state.", "The rest of the states lies in shells that aren't named, such as most elements' outer s, or in no orbital, as between the atoms. Most metals' empty p shells aren't projected on, so their neighbours' counts and shares take in part of that weight.", "These states are calculated without spin–orbit coupling, which would split Br 4p.", "The remaining notes are on the crystal's structure and ground state.", "In our tests on five chlorides and bromides, the gap in r²SCAN with a U was up to 1.5 eV too narrow.", "r²SCAN+U+rVV10 can choose the wrong magnetic order, or give one to a crystal that really has none.", "With a U, an order of the d orbitals can distort a crystal far more than it really does."], "caution": "The crystal's structure or ground state is in some doubt; see the notes after the results.", "structure": {"cell": {"a": 6.643, "b": 3.791, "c": 12.697, "beta": 100.35}, "sites": [["Mn", "2a", 0, 0, 0], ["Fe", "2d", 0, 0.5, 0.5], ["Br", "4i", 0.206, 0, 0.6182], ["Br", "4i", 0.3751, 0, 0.1231]], "relaxed_in": "r²SCAN+U+rVV10 (U = 1.7 eV on Mn and 2.5 eV on Fe)", "starting_structure": "a calculated one, made by putting other elements into a structure from the Materials Project or the Crystallography Open Database and relaxing it with the learned potential PET-OMat"}, "values": {"filled_shells": {"Mn 3d": {"electrons_per_atom": 5.2, "centre_eV": -3.34, "lower_mark_eV": -4.4, "upper_mark_eV": -1.2}, "Fe 3d": {"electrons_per_atom": 6.2, "centre_eV": -3.77, "lower_mark_eV": -5.3, "upper_mark_eV": -0.5}, "Br 4p": {"electrons_per_atom": 5.6, "centre_eV": -2.36, "lower_mark_eV": -4.2, "upper_mark_eV": -0.7}}, "shares_within_0.3_eV_of_the_valence_band_top_percent": {"Br 4p": 67, "Mn 3d": 18, "Fe 3d": 14, "the rest": 1}, "shares_within_0.3_eV_of_the_conduction_band_bottom_percent": {"Fe 3d": 94, "Br 4p": 2, "the rest": 4}, "shares_of_the_highest_filled_state_percent": {"Br 4p": 78, "Mn 3d": 22}, "shares_of_the_lowest_empty_state_percent": {"Fe 3d": 92, "Br 4p": 1, "the rest": 7}, "other_spins_edge_below_the_valence_band_top_eV": 0.31, "other_spins_edge_above_the_conduction_band_bottom_eV": 1.0, "top_and_bottom_have_opposite_spins": false}, "ground_state": {"method": "r²SCAN+U+rVV10", "program": "our DFT code", "energy_above_hull_meV_per_atom": 2, "magnetic_order": "ferrimagnetic"}, "notes_on_the_results": {"notes": ["The remaining notes are on the crystal's structure and ground state.", "The crystal's structure is within 0.1 Å of space group R-3m.", "The crystal's relaxation began in space group R-3m with 6 atoms in the primitive cell, and didn't keep that symmetry.", "The electrons with a U may settle in several states, and this is the lowest that a search found in this cell."]}, "run_times": {"this_property": ["Our DFT code, r²SCAN+U+rVV10 single point with density of states (6 atoms, 8×8×8 k-mesh, 17×17×17 k-mesh for the density of states, spin-polarised): 2.8 min on 16 vCPUs (Intel Xeon)."]}}